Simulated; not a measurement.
{"formula": "Na2Li3FeO4", "space_group": "Pnnm", "property": "dielectric response", "method": {"name": "r²SCAN+U (U = 2.5 eV on Fe) finite displacements for the vibrations and the Born charges, by forces and Berry phases, and HSE06 perturbation theory for the electronic permittivity, at 0 K, in its magnetic order", "program": "dft", "known_error": "In our tests of this method on magnetic insulators in which HSE06 gave a value, most of them with a U, the electronic permittivity was typically 5% from the measured one (12 crystals, whose mean errors reached 10%), and the static one typically 7% (15, many measured at room temperature, whose mean errors reached 21%)."}, "notes": ["Perturbation theory here doesn't take r²SCAN with spin, so the electronic permittivity is HSE06's, on the same structure.", "The indices and the reflectance, at normal incidence, hold well below the gap and above the vibrations, and the polarisability is by Clausius and Mossotti's relation. A single permittivity is a mean over directions, and the single index and the reflectance follow from the mean electronic permittivity. The principal indices are listed lowest first, and the birefringence is their spread.", "Tensors have x along a and y in the plane of a and b, and a Born tensor is that of the atom at its site's listed position, with a row for each direction of the field. An element's sites are numbered in the structure's order.", "The listed frequencies are harmonic, at Γ and transverse, with each degenerate set given once. Stability away from Γ wasn't calculated.", "The remaining notes are on the crystal's structure and ground state.", "In our tests on oxides, the gap in r²SCAN with a U missed measured ones by 0.5 eV on average, and was about as often too wide as too narrow.", "r²SCAN+U can choose the wrong magnetic order, or give one to a crystal that really has none."], "structure": {"cell": {"a": 7.901, "b": 8.243, "c": 6.555}, "sites": [["Na", "4e", 0, 0, 0.2395], ["Na", "4g", 0.2572, 0.2492, 0], ["Li", "4g", 0.2673, 0.9144, 0], ["Li", "8h", 0.0136, 0.3521, 0.2574], ["Fe", "4g", 0.2262, 0.6217, 0], ["O", "4g", 0.0477, 0.7771, 0], ["O", "4g", 0.4409, 0.7247, 0], ["O", "8h", 0.1962, 0.5093, 0.2458]], "relaxed_in": "r²SCAN+U (U = 2.5 eV on Fe)", "starting_structure": "a calculated one from the Materials Project"}, "values": {"static_permittivity": 9.91, "electronic_permittivity": 2.94, "ionic_permittivity": 6.97, "refractive_index": 1.71, "principal_refractive_indices": [1.701, 1.72, 1.723], "birefringence": 0.022, "reflectance_below_the_gap": 0.069, "electronic_polarisability_Å3_per_formula_unit": 10.0, "static_permittivity_tensor": [[7.28, 0, 0], [0, 10.5, 0], [0, 0, 11.9]], "electronic_permittivity_tensor": [[2.97, 0, 0], [0, 2.89, 0], [0, 0, 2.96]], "born_charges_e": [{"site": "Na1", "mean": 1.02, "tensor": [[1.02, 0.03, 0], [0.13, 1.06, 0], [0, 0, 0.97]]}, {"site": "Na2", "mean": 1.11, "tensor": [[1.14, -0.03, 0], [-0.07, 1.07, 0], [0, 0, 1.12]]}, {"site": "Li1", "mean": 1.02, "tensor": [[0.75, 0.04, 0], [0.07, 1.11, 0], [0, 0, 1.19]]}, {"site": "Li2", "mean": 0.92, "tensor": [[0.96, -0.03, 0.28], [0.13, 0.89, -0.15], [0.11, -0.19, 0.91]]}, {"site": "Fe", "mean": 2.23, "tensor": [[2.36, 0.08, 0], [0.11, 2.0, 0], [0, 0, 2.34]]}, {"site": "O1", "mean": -1.78, "tensor": [[-1.99, 0.47, 0], [0.3, -1.9, 0], [0, 0, -1.45]]}, {"site": "O2", "mean": -1.83, "tensor": [[-2.3, -0.41, 0], [-0.25, -1.69, 0], [0, 0, -1.5]]}, {"site": "O3", "mean": -1.81, "tensor": [[-1.45, -0.02, 0.07], [-0.12, -1.72, 0.56], [0.06, 0.55, -2.25]]}], "infrared_active_frequencies_cm-1": [86, 121, 129, 134, 162, 165, 175, 179, 194, 200, 208, 211, 242, 255, 255, 272, 292, 293, 307, 311, 312, 319, 336, 360, 375, 389, 391, 398, 429, 473, 475, 478, 506, 517, 521, 546, 557, 563, 565, 572, 599, 639, 656, 686, 726], "permittivity_that_each_adds": [1.86, 0.01, 1.29, 0.02, 0.04, 0.19, 0.18, 0.04, 0.04, 0.1, 0.12, 0.03, 0.03, 0.25, 0.02, 0.21, 0.03, 0.01, 0.12, 0.01, 0.3, 0.14, 0.15, 0.01, 0.13, 0.02, 0.09, 0.01, 0.06, 0.01, 0.06, 0.01, 0.31, 0.06, 0.2, 0.35, 0.0, 0.0, 0.04, 0.03, 0.01, 0.09, 0.28, 0.01, 0.0], "other_optical_frequencies_cm-1": [90, 92, 105, 106, 115, 129, 130, 134, 140, 155, 156, 159, 165, 169, 170, 179, 183, 202, 203, 204, 222, 224, 225, 227, 237, 244, 259, 265, 268, 271, 276, 278, 299, 320, 320, 334, 335, 335, 336, 338, 366, 368, 396, 415, 417, 421, 424, 425, 458, 469, 472, 480, 488, 500, 506, 516, 517, 522, 534, 558, 574, 574, 578, 605, 607, 613, 647, 650, 653, 654, 683, 732], "highest_polar_longitudinal_frequency_cm-1": 779}, "ground_state": {"method": "r²SCAN+U", "program": "dft", "energy_above_hull_meV_per_atom": 0, "magnetic_order": "antiferromagnetic"}, "notes_on_the_results": {"notes": ["Of the 6.97 that the ions add to the mean permittivity, 1.86 comes from the vibration at 86 cm⁻¹ (kinetic energy 70% Na and 22% O) and 1.29 from that at 129 cm⁻¹ (73% Na and 22% O). The polar vibrations' mean frequency, weighted by what each adds and taken over inverse squares, is 136 cm⁻¹.", "The lowest optical vibration's kinetic energy is 70% Na and 22% O, and the highest one's 78% O and 20% Li.", "The structure's symmetry forbids piezoelectricity.", "For comparison, the crystal was relaxed again and calculated wholly in PBEsol, with a U of 3.5 eV on Fe. Its volume there is 0.4% larger. Its gap on the k-mesh is then 2.50 eV. That gives a mean electronic permittivity of 3.34 and a static one of 11.0, with the lowest vibration at 79 cm⁻¹. That relaxation, and any run in PBEsol with phonons or Berry phases, count in this record's times, but not in its values."]}, "run_times": {"this_property": ["r²SCAN+U finite-difference Γ-point phonons with their ground state (40 atoms, 24 k-points, spin-polarised): 10 min on 16 vCPUs (AMD EPYC).", "r²SCAN+U single point with Berry-phase polarisation, 36 runs (40 atoms, 36 k-points, spin-polarised): 14 to 60 s each on 16 vCPUs, summing to 18 min.", "HSE06 single point (40 atoms, 8 k-points, spin-polarised): 68 s on 16 vCPUs (Intel Xeon).", "HSE06 DFPT permittivity and Born charges with their ground state (40 atoms, 8 k-points, further k-points of its own for the field's response, spin-polarised): 7.2 min on 32 vCPUs (Intel Xeon).", "PBEsol+U single point (40 atoms, 24 k-points, spin-polarised): 30 s on 4 vCPUs (AMD EPYC).", "PBEsol+U single point (40 atoms, 96 k-points, spin-polarised): 22 s on 16 vCPUs (AMD EPYC).", "PBEsol+U relaxation (40 atoms, 24 k-points, spin-polarised, 5 steps): 19 s on 16 vCPUs (AMD EPYC).", "PBEsol+U single point with band energies, 2 runs (40 atoms, 96 k-points, spin-polarised): 24 s (bands at 4 k-points) and 62 s (bands at 57 k-points) on 16 vCPUs (AMD EPYC).", "PBEsol+U DFPT Γ-point phonons, permittivity and Born charges with their ground state (40 atoms, 36 k-points, further k-points of its own for the field's response, spin-polarised): 6.1 min on 16 vCPUs (Intel Xeon).", "Together these used 14 vCPU-hours."]}}